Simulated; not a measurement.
{"formula": "MgNi6Sn", "space_group": "P-6m2", "property": "Bader charges", "method": {"name": "r²SCAN, with Bader's analysis of the density", "program": "our DFT code", "known_error": "In our tests on over 100 crystals, our DFT code's and VASP's mean charges of an element differed by 0.01 e in the median, and by about 0.3 e at most, in perchlorates, where our DFT code's match a calculation with all the electrons."}, "notes": ["A Bader charge is not an oxidation state: in a salt it's usually smaller, and in an alloy it also counts how the atoms share the space.", "Our own script averages the atoms' charges, and gives any maximum of the density on a bond between two like atoms of a non-metal or metalloid to those atoms.", "Electrons between the atoms, as in an electride, count as an atom's unless the density has a maximum there.", "The values leave out spin–orbit coupling."], "caution": "The crystal's structure or ground state is in some doubt; see the notes after the results.", "structure": {"cell": {"a": 5.221, "c": 4.147}, "sites": [["Mg", "1a", 0, 0, 0], ["Ni", "3j", 0.5096, 0.4904, 0], ["Ni", "3k", 0.826, 0.174, 0.5], ["Sn", "1d", "1/3", "2/3", 0.5]], "relaxed_in": "r²SCAN", "starting_structure": "a calculated one from the Alexandria database"}, "values": {"mean_charges_e": {"Mg": 1.59, "Ni": -0.35, "Sn": 0.51}, "mean_basin_volumes_Å3": {"Mg": 5.0, "Ni": 13.0, "Sn": 15.2}}, "ground_state": {"method": "r²SCAN", "program": "our DFT code", "energy_above_hull_meV_per_atom": 47, "magnetic_order": "antiferromagnetic", "kind_of_order_is_decided_in_this_method": false}, "notes_on_the_results": {"notes": ["The remaining notes are on the crystal's structure and ground state.", "The magnetic order is undecided, since the lowest states are too close to rank with confidence. DFT often gives a metal weak moments that the real one lacks, so this one's may not be real.", "In its magnetic order, a distortion strains the crystal by up to 0.4% and shifts atoms by up to 0.02 Å, which is averaged out in the structure that is given."]}, "run_times": {"this_property": ["Our DFT code, r²SCAN single point with Bader charges (16 atoms, 600 k-points, spin-polarised): 69 s on 16 vCPUs (AMD EPYC)."]}}